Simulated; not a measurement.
{"formula": "Sr2ZnReO6", "space_group": "P2_1/c", "property": "Bader charges", "method": {"name": "r²SCAN, with Bader's analysis of the density", "program": "our DFT code", "known_error": "In our tests on over 100 crystals, our DFT code's and VASP's mean charges of an element differed by 0.01 e in the median, and by about 0.3 e at most, in perchlorates, where our DFT code's match a calculation with all the electrons."}, "notes": ["A Bader charge is not an oxidation state: in a salt it's usually smaller, and in an alloy it also counts how the atoms share the space.", "Our own script averages the atoms' charges, and gives any maximum of the density on a bond between two like atoms of a non-metal or metalloid to those atoms.", "The values leave out spin–orbit coupling.", "The remaining notes are on the crystal's structure and ground state.", "The magnetic orders were compared without spin–orbit coupling, which is strong on Re, and can change which is lowest.", "r²SCAN can choose the wrong magnetic order, or give one to a crystal that really has none."], "caution": "The crystal's structure or ground state is in some doubt; see the notes after the results.", "structure": {"cell": {"a": 5.585, "b": 5.575, "c": 9.768, "beta": 125.26}, "sites": [["Sr", "4e", 0.2501, 0.019, 0.7513], ["Zn", "2a", 0, 0, 0], ["Re", "2d", 0.5, 0, 0.5], ["O", "4e", 0.2163, 0.2078, 0.4784], ["O", "4e", 0.2597, 0.7285, 0.4735], ["O", "4e", 0.3065, 0.0063, 0.2593]], "relaxed_in": "r²SCAN", "starting_structure": "a calculated one from the Materials Project"}, "values": {"mean_charges_e": {"Sr": 1.64, "Zn": 1.41, "Re": 2.81, "O": -1.25}, "mean_basin_volumes_Å3": {"Sr": 15.7, "Zn": 8.3, "Re": 9.1, "O": 12.5}}, "ground_state": {"method": "r²SCAN", "program": "our DFT code", "energy_above_hull_meV_per_atom": 17, "magnetic_order": "ferromagnetic"}, "notes_on_the_results": {"notes": ["The remaining notes are on the crystal's structure and ground state.", "Without a U, the gap in r²SCAN of a compound with moments on an open d shell can be several times too narrow."]}, "run_times": {"this_property": ["Our DFT code, r²SCAN single point with Bader charges (20 atoms, 480 k-points, spin-polarised): 81 s on 16 vCPUs (AMD EPYC)."]}}